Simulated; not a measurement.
{"material": "amorphous Al₇₈P₁₂Si₁₀ oxide", "nominal_atomic_percent": {"Al": 29.21, "O": 62.55, "P": 4.49, "Si": 3.75}, "how_its_cells_were_made": "The learned potential PET-MAD-S 1.6 cooled 6 melts of about 101 atoms (starting temperature 3100 to 3700 K) at 68 to 80 K/ps, with its pressure corrected to DFT's, to 45% of their starting temperature, and then to 300 K in a few ps. VASP, in r²SCAN+rVV10 without spin, then relaxed each glass's atoms and volume at 0 K. Springs kept the hot anions from pairing. So fast a quench leaves more disorder than a real glass has, and the composition may really crystallise or unmix.", "cell": "Number 3 of 6. One cell's values scatter about the glass's.", "atoms_in_the_cell": {"Al": 29, "O": 62, "P": 5, "Si": 3}, "structure": {"method": "A learned potential's quench, last relaxed in r²SCAN+rVV10 by our DFT code.", "cubic_cell_side_angstrom": 10.548, "positions_angstrom": {"Al": [[9.75, 0.42, 4.14], [7.34, 9.33, 9.41], [7.16, 10.06, 2.8], [7.0, 7.42, 1.06], [2.68, 2.74, 1.67], [4.5, 9.33, 4.4], [9.32, 6.62, 0.3], [4.63, 5.51, 0.22], [5.09, 5.87, 3.32], [7.52, 9.63, 5.99], [7.57, 4.12, 9.66], [4.03, 0.35, 2.21], [7.77, 7.28, 3.93], [7.64, 4.58, 2.57], [2.53, 4.34, 4.39], [3.1, 7.1, 6.32], [5.18, 5.23, 8.02], [1.62, 5.25, 1.36], [5.57, 0.62, 6.91], [3.91, 7.71, 1.65], [1.86, 9.48, 4.53], [2.56, 4.01, 9.12], [8.26, 4.66, 6.96], [10.38, 5.49, 8.89], [0.86, 5.16, 6.46], [6.4, 7.37, 6.91], [5.15, 3.34, 2.97], [8.34, 1.53, 7.88], [2.42, 9.55, 10.36]], "O": [[5.45, 10.17, 3.05], [4.73, 3.93, 6.91], [3.09, 8.6, 5.46], [4.39, 1.12, 0.6], [3.04, 2.62, 8.15], [0.87, 9.49, 7.91], [8.06, 8.0, 10.35], [4.47, 7.54, 3.36], [9.97, 1.56, 0.6], [3.09, 6.26, 1.12], [4.32, 4.53, 4.14], [7.29, 8.31, 2.56], [10.01, 1.19, 7.41], [3.12, 10.32, 3.71], [10.01, 7.74, 1.58], [2.36, 3.75, 0.28], [8.2, 0.52, 9.45], [9.16, 9.33, 6.62], [8.01, 3.27, 8.1], [6.83, 3.12, 3.01], [1.58, 7.19, 7.28], [2.05, 8.03, 9.57], [7.78, 0.44, 1.52], [10.37, 0.04, 2.55], [9.49, 7.07, 3.96], [6.9, 8.79, 7.8], [1.22, 4.62, 8.17], [2.56, 3.19, 5.76], [0.78, 10.05, 0.26], [3.95, 2.13, 2.74], [8.76, 5.38, 9.52], [3.74, 5.31, 9.15], [0.95, 8.44, 3.52], [5.57, 9.8, 5.76], [5.12, 4.76, 1.8], [7.77, 2.84, 0.25], [5.9, 9.7, 10.3], [7.32, 0.8, 6.68], [5.33, 7.14, 0.7], [4.32, 1.58, 6.19], [3.45, 10.25, 9.2], [0.54, 10.42, 5.33], [10.3, 7.38, 8.9], [2.29, 5.74, 5.51], [6.82, 5.82, 3.66], [0.34, 5.6, 0.14], [7.94, 5.89, 1.34], [9.83, 2.12, 4.29], [8.47, 3.88, 5.4], [2.04, 3.99, 2.72], [1.71, 1.31, 1.61], [7.17, 7.88, 5.42], [0.93, 6.13, 2.78], [9.31, 4.25, 3.08], [0.38, 4.22, 4.99], [3.31, 9.3, 1.31], [8.16, 10.23, 4.28], [9.8, 5.49, 7.11], [5.54, 1.08, 8.59], [6.0, 4.87, 9.64], [6.86, 5.69, 7.26], [4.68, 6.82, 7.06]], "P": [[1.04, 8.04, 8.45], [3.67, 2.83, 6.76], [0.06, 7.34, 2.93], [9.62, 3.62, 4.43], [0.42, 0.58, 1.27]], "Si": [[10.39, 10.28, 6.88], [8.32, 1.35, 0.36], [4.83, 0.3, 9.82]]}}, "density": {"method": "The volume that VASP's r²SCAN+rVV10 gave after the learned potential's quench.", "known_error": "It was 4% from the measured density (root mean square) in 45 oxide glasses and dense films.", "g_per_cm3": 2.85}, "thermal_conductivity": {"method": "Calculated by the harmonic theory of Allen and Feldman, in r²SCAN+rVV10 without spin, by our plane-wave PAW DFT code. That relaxed the cell's atoms again at its volume, to 0.003 eV/Å, and found its force constants by perturbation theory, at 500 eV and Γ. They were interpolated to 4×4×4 wavevectors, with the long-ranged forces of the Born charges. A mode's diffusivity sums its couplings to the others by the heat flux, and we gave that sum's delta function a Gaussian's standard deviation of 1.6 meV, which is four spacings of the lower half of the modes. The modes have Bose–Einstein statistics, and the structure is frozen at every temperature. Anharmonicity, the long free paths of sound waves, any electrons' heat and a film's interfaces are left out.", "known_error": "It usually reads low, and it failed its check on films. For about 55 bulk oxide glasses at room temperature, it gave a median 0.8 of the measured value, and 0.65 to 1.1 for eight in ten. About a quarter of those were measured as diffusivities, which we multiplied by our own heat capacities. For 19 oxide and nitride films the median was 0.8 too, but that range was 0.5 to 1.6, and it predicted the changes between one laboratory's films no better than assuming none. In–Zn and In–Ga–Zn oxides read 0.45 to 0.75, and no oxide of Hf or Zr could be checked. Other temperatures are nearly unchecked, and the cold values can be much lower still, as Si₃N₄'s was at 100 K.", "at_300_k_w_per_m_k": 1.11, "along_x_y_and_z_at_300_k_w_per_m_k": [1.18, 0.983, 1.18], "by_temperature_w_per_m_k": {"100 K": 0.466, "150 K": 0.703, "200 K": 0.883, "250 K": 1.02, "300 K": 1.11, "400 K": 1.24, "500 K": 1.32, "600 K": 1.37}}, "dielectric_response": {"method": "Perturbation theory in r²SCAN+rVV10 by our DFT code, on a shifted 2×2×2 mesh, with the ions' part from the harmonic modes at Γ. One soft mode can dominate that part in a cell.", "known_error": "These weren't themselves checked against measurements. In 356 oxide cells both constants were a median 2% above those of a method in VASP, whose static constant erred by about 25% against measured oxides. That one was 1.6 to 1.8 times too high for five of nine films with much La or Zr, and only 0.4 to 0.6 of the four highest measured constants, those of Nb₂O₅, SrTa₂O₆, LaLuO₃ and a bismuth borate.", "electronic_dielectric_constant": 2.57, "static_dielectric_constant": 6.88, "mean_born_charges_e": {"Al": 2.74, "O": -1.72, "P": 3.58, "Si": 3.11}}, "run_times": ["r²SCAN+rVV10 relaxation, perturbation theory with a field and Allen–Feldman sums in our DFT code (99 atoms): 327 s on 16 vCPUs (AMD EPYC)."]}